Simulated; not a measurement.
{"material": "amorphous Ta₂O₅ on monolayer MoSe₂", "family": "amorphous insulators on monolayer channels", "design": {"channel": "MoSe2", "host": "Ta", "guest": null, "share": 0.5, "nitrogen": 0}, "what": "one periodic stack of amorphous Ta₂O₅ and monolayer MoSe₂, with two interfaces", "formula": "Mo12Ta34H8O89Se24", "method": "A stack is periodic, with one perfect trigonal prismatic sheet of 12 formula units between the two faces of a film of the insulator. The film was melted and quenched alone by the learned potential PET-MAD, with every mass set to 25 u, and four hydrogens on each face, which extra anions balance (two H₂O in an oxide). Restraints kept it within 21 Å, the anions apart, and each hydrogen on an anion near its face. That potential, with D3's dispersion, laid the sheet on the film and set the stack's height. Then r²SCAN+rVV10 relaxed its atoms for up to about eight steps at Γ, and r²SCAN at one other k-point lined up the sheet and the film's middle by the potentials at their atoms. The insulator's edges are medians over 6 cells of the glass alone, which PET-MAD quenched and r²SCAN relaxed. They are from PBE0 with 1/ε∞ of exact exchange, in one snapshot of PET-MAD's zero-point and 300 K vibrations. The sheet is cut from the 2H crystal, as r²SCAN+rVV10 relaxes that. Its edges are the free sheet's in HSE06, each moved as spin–orbit coupling moves r²SCAN's. The code is our DFT code, but for the crystal, the spin–orbit shifts and the glass's ε∞, which are VASP's.", "check_against_measurements": {"summary": "This method failed its check, against 20 barriers for holes by photoemission on MoS₂ and WS₂ of one or more layers. A change of insulator was 1.31 eV off (root mean square), where 0.5 was allowed and predicting no change gives 1.28. The values were 1.0 eV off, and the worst, one each of TiO₂ and ZnO, 2.5 eV. Three changes of channel on silica were 0.95 eV off, against 0.57. Six conduction edges by internal photoemission were from 0.4 eV too low to 1.4 eV too high. These figures are from before hydrogen was tethered to the anions in the melt. The channel's gap, which the barrier for electrons subtracts, is unchecked, as are the density, the permittivity and the bonds.", "properties": {}}, "caveats": ["The barriers rest on the dipoles of the film's faces, which the potential and the assumed amount of hydrogen set, and the standard errors leave that out. The potential feels no long-range field, and nothing keeps a film unpolarised. So a stack's barriers are for the film's middle, between faces whose own can differ by 2 eV. An insulator that is grown on a sheet may meet it quite differently, and its screening of the sheet's gap isn't included.", "A stack has a gap if r²SCAN gives it over 0.3 eV at its one k-point. The others are averaged in, and the mean is unsound if they are the majority.", "By our own rule, a cell is partly crystallised if its cations' strongest Bragg peak is over half a perfect crystal's. Glassy ones have 0.15 to 0.4 of it, and some lie between.", "The hybrid's gaps of these glasses can miss those of real films by about 2 eV either way. Silica's is 9.9 eV against a measured 8.9 (Afanas'ev and Stesmans, 2000).", "The quick quench leaves defects in some films, such as molecules of water, or silicon with under four anions."], "this_stack": {"electron_barrier_ev": 0.333, "hole_barrier_ev": 3.547, "r2scan_gap_at_one_k_point_ev": 1.474}, "mean_of_all_stacks": {"electron_barrier_ev": 0.66, "hole_barrier_ev": 3.221, "percent_with_a_gap": 100.0}, "partly_crystallised": false, "strongest_bragg_peak_of_the_cations": 0.228, "closest_pair_across_without_hydrogen": {"atoms": "Se–O", "angstrom": 2.99}, "hydrogens_on_no_anion": 0, "oxygens_with_two_or_more_hydrogens": 2, "quench_ps": 14.1, "structure_from_learned_potential": {"lattice_angstrom": [[11.46, 0.0, 0.0], [-5.73, 9.924, 0.0], [0.0, 0.0, 25.715]], "sites_fractional": [["Mo", 0.1468, 0.6805, 0.0743], ["Se", 0.8126, 0.3471, 0.0121], ["Se", 0.8122, 0.3473, 0.1397], ["Mo", 0.3129, 0.0133, 0.0736], ["Se", 0.9793, 0.6793, 0.01], ["Se", 0.9807, 0.6816, 0.1387], ["Mo", 0.1463, 0.1797, 0.0738], ["Se", 0.8138, 0.8485, 0.0097], ["Se", 0.814, 0.8473, 0.1385], ["Mo", 0.314, 0.5147, 0.0739], ["Se", 0.9797, 0.1827, 0.0109], ["Se", 0.9809, 0.1802, 0.1392], ["Mo", 0.4805, 0.8478, 0.0734], ["Se", 0.1453, 0.5127, 0.0106], ["Se", 0.149, 0.5156, 0.1392], ["Mo", 0.4794, 0.3466, 0.0741], ["Se", 0.1459, 0.0134, 0.009], ["Se", 0.1468, 0.0134, 0.1381], ["Mo", 0.6467, 0.6815, 0.0742], ["Se", 0.3132, 0.3473, 0.0093], ["Se", 0.3122, 0.3463, 0.1373], ["Mo", 0.8138, 0.0144, 0.0745], ["Se", 0.4805, 0.6807, 0.0092], ["Se", 0.4801, 0.6826, 0.1377], ["Mo", 0.6458, 0.1798, 0.075], ["Se", 0.3126, 0.8461, 0.0093], ["Se", 0.3141, 0.8475, 0.138], ["Mo", 0.8128, 0.5144, 0.0751], ["Se", 0.4806, 0.1805, 0.0098], ["Se", 0.4784, 0.1797, 0.1385], ["Mo", 0.9803, 0.8472, 0.0739], ["Se", 0.6468, 0.5145, 0.0103], ["Se", 0.6448, 0.514, 0.1389], ["Mo", 0.9802, 0.3478, 0.0756], ["Se", 0.6484, 0.0154, 0.0098], ["Se", 0.646, 0.0128, 0.1386], ["Ta", 0.3659, 0.5609, 0.8308], ["O", 0.3104, 0.308, 0.5522], ["O", 0.1016, 0.0792, 0.8141], ["O", 0.7139, 0.4178, 0.8936], ["O", 0.9523, 0.1693, 0.7724], ["Ta", 0.9263, 0.4048, 0.4271], ["O", 0.1654, 0.7156, 0.7208], ["O", 0.6901, 0.9896, 0.7363], ["O", 0.7844, 0.4479, 0.5753], ["O", 0.0705, 0.4284, 0.7389], ["O", 0.2031, 0.0831, 0.3728], ["Ta", 0.4764, 0.4906, 0.5363], ["O", 0.246, 0.6045, 0.4106], ["Ta", 0.3236, 0.1347, 0.5578], ["O", 0.6734, 0.8548, 0.6173], ["Ta", 0.587, 0.7634, 0.7607], ["O", 0.9071, 0.0991, 0.621], ["O", 0.3188, 0.1471, 0.4842], ["Ta", 0.4817, 0.5698, 0.2946], ["Ta", 0.358, 0.7988, 0.4227], ["O", 0.1818, 0.0861, 0.6093], ["O", 0.776, 0.8557, 0.7916], ["Ta", 0.724, 0.7295, 0.6303], ["O", 0.9813, 0.5805, 0.4121], ["O", 0.7498, 0.2007, 0.5585], ["Ta", 0.8644, 0.0493, 0.4573], ["O", 0.499, 0.2001, 0.5763], ["O", 0.5022, 0.268, 0.8126], ["O", 0.4504, 0.9857, 0.4053], ["O", 0.8405, 0.9325, 0.3211], ["O", 0.0442, 0.0189, 0.7231], ["Ta", 0.8019, 0.1758, 0.7501], ["O", 0.9476, 0.3515, 0.9099], ["O", 0.2419, 0.6729, 0.5752], ["O", 0.0896, 0.9835, 0.2765], ["O", 0.0511, 0.1545, 0.4942], ["O", 0.2828, 0.9518, 0.5483], ["O", 0.5509, 0.4463, 0.3017], ["Ta", 0.0331, 0.0565, 0.6513], ["O", 0.3261, 0.4804, 0.3379], ["O", 0.7436, 0.8774, 0.423], ["O", 0.3151, 0.2301, 0.7388], ["Ta", 0.6174, 0.1426, 0.398], ["O", 0.9243, 0.7534, 0.7455], ["O", 0.082, 0.3439, 0.5854], ["Ta", 0.5138, 0.9812, 0.6985], ["Ta", 0.6726, 0.3031, 0.5304], ["Ta", 0.8647, 0.4021, 0.8659], ["O", 0.795, 0.99, 0.5233], ["O", 0.4924, 0.7846, 0.3837], ["Ta", 0.3682, 0.8517, 0.5606], ["Ta", 0.0243, 0.7552, 0.449], ["O", 0.8166, 0.7098, 0.5674], ["O", 0.2377, 0.3721, 0.8051], ["O", 0.1111, 0.2478, 0.6858], ["O", 0.0058, 0.5126, 0.6343], ["O", 0.553, 0.9456, 0.5577], ["O", 0.678, 0.6971, 0.7041], ["Ta", 0.6787, 0.6744, 0.4282], ["O", 0.4131, 0.5135, 0.233], ["Ta", 0.1743, 0.1183, 0.4403], ["O", 0.2421, 0.6154, 0.8077], ["O", 0.5542, 0.5768, 0.5973], ["Ta", 0.1876, 0.6834, 0.6469], ["O", 0.5424, 0.2215, 0.352], ["Ta", 0.1471, 0.2176, 0.7648], ["Ta", 0.7806, 0.5742, 0.7248], ["O", 0.5984, 0.1951, 0.4665], ["O", 0.7037, 0.556, 0.7985], ["O", 0.0714, 0.9372, 0.4666], ["O", 0.8322, 0.6997, 0.458], ["Ta", 0.6589, 0.4149, 0.3486], ["O", 0.5583, 0.7662, 0.2823], ["O", 0.955, 0.0943, 0.8998], ["O", 0.5704, 0.4061, 0.5159], ["Ta", 0.733, 0.0398, 0.587], ["O", 0.6357, 0.4893, 0.408], ["O", 0.0137, 0.6814, 0.5166], ["O", 0.8037, 0.2776, 0.8125], ["Ta", 0.1584, 0.3471, 0.5224], ["O", 0.9091, 0.8773, 0.6427], ["O", 0.6413, 0.6819, 0.3554], ["O", 0.2264, 0.5386, 0.6632], ["O", 0.6692, 0.0384, 0.3515], ["O", 0.0787, 0.7554, 0.6216], ["Ta", 0.2052, 0.4336, 0.3943], ["Ta", 0.6557, 0.8676, 0.3413], ["O", 0.4804, 0.4906, 0.8689], ["O", 0.0713, 0.3967, 0.4699], ["O", 0.8917, 0.5094, 0.7422], ["O", 0.3689, 0.859, 0.6399], ["O", 0.3979, 0.0616, 0.698], ["O", 0.6334, 0.0613, 0.6461], ["O", 0.5519, 0.6239, 0.4804], ["O", 0.9954, 0.0749, 0.4011], ["Ta", 0.0138, 0.9634, 0.3424], ["Ta", 0.4776, 0.2265, 0.738], ["Ta", 0.9532, 0.8987, 0.7874], ["O", 0.7751, 0.3353, 0.3796], ["Ta", 0.5938, 0.4339, 0.846], ["Ta", 0.9193, 0.6305, 0.5835], ["O", 0.3183, 0.2074, 0.2523], ["O", 0.6019, 0.1448, 0.7472], ["O", 0.8104, 0.6064, 0.6531], ["Ta", 0.0554, 0.3814, 0.6594], ["O", 0.4691, 0.5759, 0.7645], ["O", 0.5154, 0.7508, 0.8284], ["O", 0.828, 0.3984, 0.4842], ["O", 0.2975, 0.5428, 0.9007], ["O", 0.199, 0.8119, 0.423], ["O", 0.8066, 0.1655, 0.4372], ["O", 0.9952, 0.5675, 0.8377], ["O", 0.3877, 0.7931, 0.4913], ["O", 0.6085, 0.3907, 0.7122], ["O", 0.3178, 0.5115, 0.5197], ["O", 0.0327, 0.3605, 0.3707], ["O", 0.9791, 0.8067, 0.3729], ["O", 0.8677, 0.2651, 0.6877], ["O", 0.9863, 0.8218, 0.8467], ["O", 0.8194, 0.5349, 0.3129], ["Ta", 0.0851, 0.5773, 0.7695], ["O", 0.4636, 0.8041, 0.725], ["O", 0.2479, 0.3219, 0.4367], ["H", 0.3781, 0.2287, 0.2816], ["H", 0.1717, 0.0634, 0.2631], ["H", 0.9082, 0.5752, 0.3281], ["H", 0.3344, 0.2938, 0.2397], ["H", 0.9614, 0.1816, 0.899], ["H", 0.9822, 0.7357, 0.8488], ["H", 0.2172, 0.5473, 0.9073], ["H", 0.0226, 0.1007, 0.8756]]}, "structure_after_r2scan": {"lattice_angstrom": [[11.46, 0.0, 0.0], [-5.73, 9.924, 0.0], [0.0, 0.0, 25.715]], "sites_fractional": [["Mo", 0.1168, 0.6792, 0.074], ["Se", 0.784, 0.345, 0.0103], ["Se", 0.7831, 0.3453, 0.1388], ["Mo", 0.2831, 0.0121, 0.0733], ["Se", 0.9498, 0.6779, 0.0089], ["Se", 0.9499, 0.679, 0.1384], ["Mo", 0.116, 0.1777, 0.0733], ["Se", 0.783, 0.8455, 0.0089], ["Se", 0.7836, 0.845, 0.1385], ["Mo", 0.2846, 0.5129, 0.0739], ["Se", 0.9492, 0.1786, 0.0098], ["Se", 0.9502, 0.1778, 0.1387], ["Mo", 0.4501, 0.8458, 0.0733], ["Se", 0.1172, 0.5124, 0.0102], ["Se", 0.1179, 0.5129, 0.1388], ["Mo", 0.45, 0.3452, 0.0736], ["Se", 0.1161, 0.0115, 0.0085], ["Se", 0.1164, 0.0115, 0.138], ["Mo", 0.6166, 0.679, 0.0738], ["Se", 0.2833, 0.3454, 0.0089], ["Se", 0.2819, 0.3439, 0.1375], ["Mo", 0.7832, 0.0116, 0.074], ["Se", 0.4506, 0.6791, 0.0089], ["Se", 0.4505, 0.6809, 0.138], ["Mo", 0.6165, 0.1784, 0.074], ["Se", 0.2827, 0.845, 0.0088], ["Se", 0.2838, 0.8462, 0.1382], ["Mo", 0.7833, 0.5121, 0.0739], ["Se", 0.4505, 0.1791, 0.0089], ["Se", 0.4496, 0.1783, 0.1382], ["Mo", 0.9497, 0.8451, 0.0734], ["Se", 0.6168, 0.5123, 0.0091], ["Se", 0.6167, 0.512, 0.1384], ["Mo", 0.9505, 0.3452, 0.0745], ["Se", 0.6174, 0.0126, 0.0089], ["Se", 0.6162, 0.0114, 0.1384], ["Ta", 0.3746, 0.5622, 0.8331], ["O", 0.3208, 0.3082, 0.5502], ["O", 0.1314, 0.0943, 0.811], ["O", 0.7241, 0.418, 0.8934], ["O", 0.9556, 0.1438, 0.769], ["Ta", 0.9379, 0.4067, 0.4271], ["O", 0.163, 0.7134, 0.7234], ["O", 0.6981, 0.0024, 0.7378], ["O", 0.7963, 0.4489, 0.5761], ["O", 0.0498, 0.4028, 0.7433], ["O", 0.2091, 0.0754, 0.3729], ["Ta", 0.4869, 0.4913, 0.5355], ["O", 0.2555, 0.6027, 0.4108], ["Ta", 0.3332, 0.132, 0.5567], ["O", 0.6851, 0.8568, 0.6178], ["Ta", 0.5909, 0.7672, 0.7624], ["O", 0.9172, 0.0997, 0.619], ["O", 0.3303, 0.1456, 0.4831], ["Ta", 0.4898, 0.5692, 0.2928], ["Ta", 0.364, 0.7977, 0.4233], ["O", 0.1924, 0.087, 0.6078], ["O", 0.775, 0.8619, 0.7915], ["Ta", 0.7334, 0.7295, 0.6305], ["O", 0.9905, 0.5821, 0.4133], ["O", 0.7548, 0.1976, 0.5578], ["Ta", 0.8751, 0.0485, 0.4571], ["O", 0.5083, 0.2011, 0.5762], ["O", 0.5133, 0.2743, 0.8114], ["O", 0.4623, 0.9867, 0.409], ["O", 0.848, 0.9322, 0.3212], ["O", 0.0625, 0.023, 0.7212], ["Ta", 0.8236, 0.1876, 0.75], ["O", 0.9556, 0.343, 0.9126], ["O", 0.2595, 0.6691, 0.581], ["O", 0.0944, 0.9648, 0.2774], ["O", 0.0624, 0.1552, 0.4935], ["O", 0.2932, 0.9497, 0.548], ["O", 0.5618, 0.4485, 0.3018], ["Ta", 0.0451, 0.0583, 0.6505], ["O", 0.332, 0.48, 0.3355], ["O", 0.7545, 0.8767, 0.423], ["O", 0.3314, 0.2438, 0.7347], ["Ta", 0.6275, 0.143, 0.3984], ["O", 0.9276, 0.7702, 0.7504], ["O", 0.0952, 0.3502, 0.5856], ["Ta", 0.5298, 0.9936, 0.6998], ["Ta", 0.6842, 0.3055, 0.5305], ["Ta", 0.8753, 0.3973, 0.8694], ["O", 0.804, 0.9896, 0.5229], ["O", 0.5023, 0.7875, 0.3853], ["Ta", 0.3769, 0.8476, 0.562], ["Ta", 0.0334, 0.7555, 0.4511], ["O", 0.8275, 0.7093, 0.5684], ["O", 0.2486, 0.3771, 0.8037], ["O", 0.1201, 0.2511, 0.6833], ["O", 0.0167, 0.5167, 0.6331], ["O", 0.5605, 0.9369, 0.5575], ["O", 0.6851, 0.7012, 0.7039], ["Ta", 0.6922, 0.6745, 0.4278], ["O", 0.4257, 0.5136, 0.2312], ["Ta", 0.1852, 0.1184, 0.4397], ["O", 0.254, 0.6125, 0.8007], ["O", 0.5632, 0.579, 0.5966], ["Ta", 0.2018, 0.6914, 0.6515], ["O", 0.5531, 0.2216, 0.3525], ["Ta", 0.1654, 0.2262, 0.7615], ["Ta", 0.7929, 0.5909, 0.7281], ["O", 0.6106, 0.1993, 0.4665], ["O", 0.7118, 0.5601, 0.8013], ["O", 0.0809, 0.9377, 0.468], ["O", 0.8424, 0.7001, 0.4615], ["Ta", 0.6714, 0.4138, 0.3461], ["O", 0.5644, 0.766, 0.2827], ["O", 0.945, 0.0692, 0.8862], ["O", 0.5817, 0.4072, 0.516], ["Ta", 0.7422, 0.0383, 0.5867], ["O", 0.6591, 0.4942, 0.4061], ["O", 0.0272, 0.6829, 0.5185], ["O", 0.8186, 0.2741, 0.815], ["Ta", 0.1692, 0.3478, 0.5224], ["O", 0.9177, 0.88, 0.6425], ["O", 0.6477, 0.6811, 0.3557], ["O", 0.2252, 0.5392, 0.6738], ["O", 0.6759, 0.0367, 0.3519], ["O", 0.0933, 0.7595, 0.6229], ["Ta", 0.2146, 0.4329, 0.3928], ["Ta", 0.6632, 0.8661, 0.3412], ["O", 0.4879, 0.4936, 0.8705], ["O", 0.0812, 0.3959, 0.4697], ["O", 0.8994, 0.5201, 0.7444], ["O", 0.3767, 0.8649, 0.6418], ["O", 0.4123, 0.0711, 0.7003], ["O", 0.6406, 0.0609, 0.6443], ["O", 0.5613, 0.6207, 0.4782], ["O", 0.0056, 0.0736, 0.4006], ["Ta", 0.0197, 0.9571, 0.3424], ["Ta", 0.4964, 0.2421, 0.7372], ["Ta", 0.959, 0.9241, 0.7893], ["O", 0.7867, 0.3351, 0.3799], ["Ta", 0.6025, 0.4362, 0.8484], ["Ta", 0.9315, 0.6316, 0.5859], ["O", 0.2939, 0.2104, 0.2601], ["O", 0.6273, 0.1682, 0.7429], ["O", 0.827, 0.6158, 0.6553], ["Ta", 0.0588, 0.3823, 0.6589], ["O", 0.4786, 0.5803, 0.7656], ["O", 0.5183, 0.753, 0.83], ["O", 0.8396, 0.3987, 0.4847], ["O", 0.2853, 0.5397, 0.8968], ["O", 0.2059, 0.8126, 0.4214], ["O", 0.8159, 0.1635, 0.4374], ["O", 0.0092, 0.5594, 0.8391], ["O", 0.3853, 0.7858, 0.4922], ["O", 0.622, 0.4077, 0.7115], ["O", 0.3279, 0.5114, 0.5179], ["O", 0.0415, 0.3618, 0.3701], ["O", 0.9782, 0.8017, 0.3754], ["O", 0.8736, 0.2614, 0.6829], ["O", 0.9859, 0.8453, 0.8493], ["O", 0.8303, 0.5267, 0.3088], ["Ta", 0.0892, 0.5684, 0.7706], ["O", 0.4721, 0.8135, 0.726], ["O", 0.2575, 0.3202, 0.435], ["H", 0.3756, 0.233, 0.2787], ["H", 0.1692, 0.0487, 0.2626], ["H", 0.9222, 0.5576, 0.3186], ["H", 0.3172, 0.2859, 0.237], ["H", 0.9419, 0.15, 0.895], ["H", 0.9744, 0.7564, 0.8518], ["H", 0.2006, 0.5128, 0.9137], ["H", 0.0399, 0.0989, 0.8857]]}, "definitions": "The barrier for holes is the channel's valence edge less the insulator's, and that for electrons is the insulator's conduction edge less the channel's. By our own rule, the glass's valence edge passes over one filled level for every 20 anions, which in oxides usually puts it 0.2 to 0.7 eV under the highest, and with nitrogen can put it further. Its conduction edge passes over up to as many empty levels that are spread over fewer than ten atoms.", "run_times": ["r²SCAN and HSE06 on the channel in our DFT code, 2 runs (3 to 12 atoms): 10 to 58 s each on 16 vCPUs (AMD EPYC).", "melt, quench and vibrations of the glass with PET-MAD, 6 runs (98 atoms): 900 to 1,981 s each on 4 vCPUs (AMD EPYC, Intel Xeon).", "r²SCAN relaxation of the glass in our DFT code, 6 runs (98 atoms): 135 to 507 s each on 16 vCPUs (AMD EPYC, Intel Xeon).", "levels of the glass in our DFT code, once with HSE06 and twice with dielectric-dependent PBE0, 6 runs (98 atoms): 205 to 414 s each on 16 vCPUs (AMD EPYC).", "melt and quench of the film with PET-MAD, 16 runs (131 atoms): 1,099 to 2,170 s each on 4 vCPUs (AMD EPYC, Intel Xeon).", "relaxation of the sheet on the film with PET-MAD and D3, 16 runs (167 atoms): 329 to 909 s each on 4 vCPUs (AMD EPYC, Intel Xeon).", "r²SCAN+rVV10 relaxation of the stack in our DFT code, 16 runs (167 atoms): 90 to 178 s each on 16 vCPUs (AMD EPYC)."]}